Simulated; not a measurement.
{"formula": "LaCuOS", "space_group": "P4/nmm", "property": "lattice thermal conductivity", "of": {"temperature_K": 600}, "method": {"name": "the phonons' Boltzmann equation with three-phonon, four-phonon and isotope scattering, and wave-like tunnelling between branches, on forces from r²SCAN", "program": "The DFT code, phono3py 4.13 and FourPhonon 1.3, with our own scripts for the force constants", "known_error": "In our tests near 300 K, some in PBEsol, crystals that were too anharmonic for this method or had imaginary modes came out at 0.3 to 4 times the measured value."}, "notes": ["Wavevectors q are in the reciprocal axes of the conventional cell.", "The remaining notes are on the crystal's structure and ground state.", "r²SCAN puts Cu's and Ag's filled d levels too high, so such a compound's gap is typically 0.6 to 1.1 eV too narrow, and can close."], "caution": "Some of these results are doubtful; see the notes after them.", "structure": {"origin_choice": 2, "cell": {"a": 3.98, "c": 8.536}, "sites": [["La", "2c", 0.25, 0.25, 0.3515], ["Cu", "2a", 0.75, 0.25, 0], ["O", "2b", 0.75, 0.25, 0.5], ["S", "2c", 0.25, 0.25, 0.8419]], "relaxed_in": "r²SCAN", "starting_structure": "a measured one from the Crystallography Open Database"}, "values": {"conductivity_W_per_m_K": null}, "ground_state": {"method": "r²SCAN", "program": "dft", "energy_above_hull_meV_per_atom": 0, "magnetic_order": "none"}, "notes_on_the_results": {"notes": ["The conductivity isn't settled, since at 600 K the calculated widths of its phonons are on average 31.7% of their frequencies, counting none as over 100%, and we trust this perturbation theory only up to 8%. Without four-phonon scattering, whose calculated rates are unsure once they are so high, the mean width would be 12.9%. The fitted force constants give no imaginary phonon.", "The solution itself came to 1.52 W/(m K), as a mean over directions. That and the figures below may be far off, and count as no values. In our tests, crystals that were too anharmonic mostly came out at 0.4 to 0.9 times their measured conductivities, but CuI at 4 times. The force constants were fitted to the forces in 90 randomly displaced supercells, with Born charges found by perturbation theory with r²SCAN.", "By direction, the solution came to 1.96 W/(m K) in the plane of a and b, and 0.64 along c.", "The heat capacity is 2.38 MJ/(m³ K). In displacements as large as classical thermal motion's, the cubic forces are 25% of the harmonic ones. The strongest bonds set that figure, which says little of a loosely held atom. Over all the modes, most of which carry little heat, the phonons' widths are on average 31.7% of their frequencies, and would be 12.9% without four-phonon scattering. Four-phonon collisions make 22% of the scattering of those that carry the heat.", "Half of the heat is carried by phonons below 315 cm⁻¹, and nine tenths below 426, in a spectrum that reaches 560. Half is carried by free paths of over 2.0 nm, in modes that hold 5.0% of the heat capacity. Half is carried by phonons that are faster than 2.9 km/s, and half by those that live longer than 0.57 ps. These medians follow whichever modes still carry the heat, so more scattering can raise them. Those figures are of the mean over directions. In the worst one, half of the heat is carried by modes that hold 0.11% of the heat capacity, and the carriers' velocities have a median component that way of 2.1 km/s, and their lifetimes a median of 5.2 ps. In the best, those are 4.0%, 2.5 km/s and 0.53 ps.", "By frequency, in steps of 50 cm⁻¹ from zero, the shares of the heat are 26, 5, 12, 3, 1, 1, 16, 20, 8 and 4%, with 4% above 500. By branch, counted from the lowest at each wavevector, the first 6 carry 10, 10, 8, 0, 0 and 0%, and the other 18 together 72%.", "These are the 8 modes with the largest shares of the heat on this mesh of 1,183 wavevectors, each with its number of equivalent wavevectors, its frequency, speed and lifetime, and their joint share: branch 3 at q = (1/13, 0, 0), ×4, 34 cm⁻¹, 5.1 km/s, 5.3 ps, 2.2%; branch 1 at q = (1/13, 0, 1/7), ×8, 21 cm⁻¹, 2.4 km/s, 14 ps, 2.1%; branch 3 at q = (0, 0, 1/7), ×2, 24 cm⁻¹, 4.2 km/s, 18 ps, 2.1%; branch 3 at q = (1/13, 0, 1/7), ×8, 41 cm⁻¹, 4.5 km/s, 3.7 ps, 2.0%; branch 2 at q = (1/13, 0, 0), ×4, 17 cm⁻¹, 2.5 km/s, 16 ps, 1.6%; branch 2 at q = (1/13, 0, 1/7), ×8, 22 cm⁻¹, 2.4 km/s, 8.6 ps, 1.3%; branch 1 at q = (1/13, 0, 0), ×4, 16 cm⁻¹, 2.5 km/s, 13 ps, 1.2%; branch 21 at q = (1/13, 0, 1/7), ×8, 376 cm⁻¹, 12 km/s, 0.53 ps, 1.2%. The modes nearest Γ also stand for the longer waves that the mesh misses, so their shares, and those of the lowest frequencies, depend on the mesh. The four-phonon rates are sampled at random, so the lifetime and share of a mode that is scattered mostly that way can be far off.", "It would be 52% higher without four-phonon scattering, the same with one isotope of each element, and 3% lower by relaxation times, which treat every collision as resisting the flow. The rise without four-phonon scattering is more than those collisions' share suggests, partly since it rests on modes with little other scattering, which are sampled coarsely. Tunnelling between modes gives 16% of it, or 0.24 W/(m K), which is left out of the shares of the heat above. Our own correction for the longest sound waves, which phono3py's mesh samples poorly, gives 5% of the conductivity. In grains of 100 nm, whose walls scatter every phonon, it is 1.43 W/(m K), or 94% as much. Of the heat in those grains, tunnelling aside, half is carried below 323 cm⁻¹ and nine tenths below 435, and the lowest three branches carry 24%. With the bulk crystal's tunnelling, the conductivity within such a grain is 1.87 W/(m K) along a, 1.87 along b and 0.54 along c. Tunnelling isn't calculated again for the mean values without four-phonon scattering, with one isotope of each element and in grains, but is held at 0.24 W/(m K).", "By the fitted force constants, the lowest optical mode at Γ is 63 cm⁻¹, moving the atoms mostly perpendicular to c, with 61% of its kinetic energy on Cu and 32% on La; and the lowest mode of the waves that double the cell, at Z, is 40 cm⁻¹, moving the atoms mostly perpendicular to c, with 87% of its kinetic energy on La. Under 40 cm⁻¹ the fit can be off by tens of cm⁻¹, and can hide a weak instability.", "At 600 K its phonons are strongly damped. Heat then also shifts their frequencies, which is left out, and can change the value by a third or more.", "A separate calculation of its harmonic spectrum, by frozen waves, found no imaginary mode at its own wavevectors."]}, "run_times": {"this_property": ["Drawing of randomly displaced supercells: 1 s on 4 vCPUs (Intel Xeon).", "r²SCAN single point, 82 runs: from 16 s (24 atoms, 12 k-points) to 61 s (40 atoms, 2×2×2 k-mesh) on 4 vCPUs (AMD EPYC), summing to 41 min.", "r²SCAN single point, 12 runs: from 11 s (24 atoms, 36 k-points) to 31 s (40 atoms, 3×3×3 k-mesh) on 16 vCPUs (AMD EPYC), summing to 3.5 min.", "r²SCAN DFPT permittivity and Born charges with their ground state (8 atoms, 100 k-points, further k-points of its own for the field's response): 58 s on 4 vCPUs (Intel Xeon).", "phono3py and FourPhonon, phonon Boltzmann transport with three-phonon scattering and randomly sampled four-phonon processes, after a fit of force constants to given forces (8 atoms, 1,183 three-phonon q-points): 2.7 min on 16 vCPUs (AMD EPYC).", "Together these used 4.5 vCPU-hours."]}}